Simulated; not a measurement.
{"formula": "C11H21O2P", "space_group": "P-1", "property": "effective masses", "method": {"name": "r²SCAN+rVV10 without spin–orbit coupling or phonons, as the bare bands' conductivity masses, averaged over each edge's carriers at 300 K", "program": "The DFT code and BoltzTraP2 26.3.1"}, "notes": ["A carrier's mass is the harmonic mean over directions.", "The distance to the next band is the least at one k-point, among the states within 0.1 eV of the edge.", "A density-of-states mass gives the effective density of states at 300 K, and can lie under the conductivity mass where a band isn't parabolic.", "Values are capped at 50 mₑ. A heavier mass is only rough, and the interpolation's noise can make it far too light.", "Coordinates of k are in the reciprocal axes of the conventional cell.", "The remaining notes are on the crystal's structure and ground state.", "In a crystal of molecules, the gap in r²SCAN+rVV10 was typically 35 to 45% narrower than by G₀W₀ in our tests."], "structure": {"cell": {"a": 6.077, "b": 8.42, "c": 11.71, "alpha": 78.86, "beta": 86.05, "gamma": 80.18}, "sites": [["C", "2i", 0.0103, 0.0931, 0.1339], ["C", "2i", -0.0005, 0.7758, 0.3724], ["C", "2i", 0.0463, 0.8626, 0.6618], ["C", "2i", 0.1105, 0.0467, 0.255], ["C", "2i", 0.1387, 0.8632, 0.299], ["C", "2i", 0.2146, 0.6074, 0.135], ["C", "2i", 0.3382, 0.1035, 0.2503], ["C", "2i", 0.3511, 0.7376, 0.2906], ["C", "2i", 0.4036, 0.4904, 0.7838], ["C", "2i", 0.4157, 0.659, 0.1809], ["C", "2i", 0.4824, 0.2212, 0.915], ["H", "2i", 0.0132, 0.1022, 0.4267], ["H", "2i", 0.0089, 0.7739, 0.8948], ["H", "2i", 0.0482, 0.7309, 0.6889], ["H", "2i", 0.1155, 0.0362, 0.0689], ["H", "2i", 0.0849, 0.7129, 0.1087], ["H", "2i", 0.1548, 0.9429, 0.8634], ["H", "2i", 0.1409, 0.5188, 0.2007], ["H", "2i", 0.2164, 0.888, 0.661], ["H", "2i", 0.2335, 0.2756, 0.5206], ["H", "2i", 0.2661, 0.5503, 0.059], ["H", "2i", 0.2615, 0.4541, 0.7485], ["H", "2i", 0.3052, 0.6385, 0.5152], ["H", "2i", 0.3173, 0.2363, 0.2217], ["H", "2i", 0.3415, 0.546, 0.8593], ["H", "2i", 0.3374, 0.183, 0.8839], ["H", "2i", 0.4096, 0.0741, 0.3364], ["H", "2i", 0.3981, 0.8884, 0.0539], ["H", "2i", 0.4573, 0.0465, 0.1902], ["H", "2i", 0.4259, 0.2802, 0.9896], ["H", "2i", 0.4674, 0.5841, 0.7183], ["H", "2i", 0.4998, 0.7776, 0.316], ["P", "2i", 0.2201, 0.6099, 0.4128], ["O", "2i", 0.2077, 0.1841, 0.5865], ["O", "2i", 0.2117, 0.4308, 0.4206]], "relaxed_in": "r²SCAN+rVV10", "starting_structure": "a measured one from the Crystallography Open Database"}, "values": {"electron_mass_mₑ": 21, "electron_masses_by_direction_mₑ": {"at 3° from [1−11]": 13, "at 14° from [110]": 22, "at 32° from [10−1]": 40}, "electron_density_of_states_mass_mₑ": 14, "effective_density_of_conduction_states_at_300_K_per_cm3": 1.3e+21, "conduction_bottom_at": "near k = (−0.46, 0.3, 0.16)", "distance_to_the_next_conduction_band_eV": 0.1, "hole_mass_mₑ": 4.7, "hole_masses_by_direction_mₑ": {"along a": 1.7, "at 7° from [01−1]": 38, "at 24° from b": "over 50"}, "hole_density_of_states_mass_mₑ": 6.4, "effective_density_of_valence_states_at_300_K_per_cm3": 4.1e+20, "valence_top_at": "zone-boundary point k = (0, 0.5, 0)", "distance_to_the_next_valence_band_eV": 0.04}, "ground_state": {"method": "r²SCAN+rVV10", "program": "dft", "energy_above_hull_meV_per_atom": 126, "magnetic_order": "none"}, "notes_on_the_results": {"notes": ["Holes, whose edge lies at the zone-boundary point k = (0, 0.5, 0): 1.67 mₑ along a, 37.9 at 7° from [01−1] and over 130 at 24° from b, with a harmonic mean of 4.75. Their density-of-states mass, with all bands and valleys, is 6.40 mₑ. At the edge's own wavevector, the next band lies 0.12 eV lower. Among the states within 0.1 eV of the edge, that vertical distance falls to about 0.04 eV.", "The remaining notes are on the crystal's structure and ground state.", "Its volume ends 6% smaller than in the measured structure from which it began. The calculation leaves out thermal and zero-point expansion."], "on_the_method": {"known_error": "We have no test on crystals of molecules or on bands as narrow as its electrons' and holes', whose masses depend strongly on the functional, and whose real carriers often hop as small polarons."}}, "run_times": {"this_property": ["r²SCAN+rVV10 single point with band energies, 5 runs (70 atoms, 24 k-points): from 10 s (bands at 1 k-point) to 71 s (bands at 320 k-points) on 16 vCPUs (Intel Xeon), summing to 3.5 min.", "BoltzTraP2, band interpolation and Boltzmann transport (70 atoms, 4 bands, 279 irreducible k-points): 2 s on 4 vCPUs (Intel Xeon).", "Together these used 57 vCPU-minutes."]}}